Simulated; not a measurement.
{"formula": "AgNpBr4", "space_group": "P2/m", "property": "effective masses", "method": {"name": "r²SCAN+rVV10 without spin–orbit coupling or phonons, as the bare bands' conductivity masses, averaged over each edge's carriers at 300 K", "program": "The DFT code and BoltzTraP2 26.3.1", "known_error": "We have no test on magnets or on bands as narrow as its electrons', whose masses depend strongly on the functional, and whose real carriers often hop as small polarons."}, "notes": ["The layers lie in the bc plane.", "A carrier's mass is the harmonic mean over directions.", "The distance to the next band is the least at one k-point, among the states within 0.1 eV of the edge.", "A density-of-states mass is that of one band with both spins which would hold as many carriers.", "The moments are held in their order, which a real crystal may have lost at 300 K. Another order, even of nearly the same energy, can halve or double a heavy mass.", "Values are capped at 50 mₑ. A heavier mass is only rough, and the interpolation's noise can make it far too light.", "In reality an actinide's 5f bands are much changed by spin–orbit coupling and by correlation, which are left out, so the figures for any edge that is made of them are only a rough guide.", "Coordinates of k are in the reciprocal axes of the conventional cell.", "The remaining notes are on the crystal's structure and ground state.", "A partly filled 5f shell has several states in r²SCAN, and a calculation can end in one that is up to 0.1 eV per atom above the lowest, with another gap and another ranking of the magnetic orders.", "The ground state's moments on neptunium are the spins alone, without the orbital moments that spin–orbit coupling brings. The real moments on neptunium, and their order, may be quite different, or they may vanish.", "r²SCAN puts the filled 5f levels of neptunium too high and the empty ones too low, so the real gap may be much wider than r²SCAN's, as it was by 1.5 to 2 eV in our tests of three dioxides.", "With spin–orbit coupling a gap in r²SCAN+rVV10 is usually too narrow, so it needn't be nearer the real one than the gap without.", "r²SCAN+rVV10 can choose the wrong magnetic order, or give one to a crystal that really has none."], "caution": "Some of these results are doubtful; see the notes after them.", "values": {"electron_mass_mₑ": 13, "electron_masses_by_direction_mₑ": {"along b": 6.1, "at 4° from the normal to the ab plane": 21, "at 4° from a": 37}, "electron_mass_within_layers_mₑ": 9.4, "electron_density_of_states_mass_mₑ": 7.5, "effective_density_of_conduction_states_at_300_K_per_cm3": 5.1e+20, "conduction_bottom_at": "zone-boundary point k = (0, 0.5, 0)", "distance_to_the_next_conduction_band_of_its_spin_eV": 0.01, "distance_to_the_conduction_bottom_of_the_other_spin_eV": 0.8, "hole_mass_mₑ": 2.1, "hole_masses_by_direction_mₑ": {"along b": 0.73, "at 19° from a": "over 50", "at 19° from the normal to the ab plane": "over 50"}, "hole_mass_within_layers_mₑ": 1.4, "hole_density_of_states_mass_mₑ": 4.2, "effective_density_of_valence_states_at_300_K_per_cm3": 2.1e+20, "valence_top_at": "zone-boundary point k = (0.5, 0, −0.5)", "distance_to_the_next_valence_band_of_its_spin_eV": 0.03, "distance_to_the_valence_top_of_the_other_spin_eV": 0.9}, "structure": {"cell": {"a": 6.401, "b": 4.271, "c": 6.856, "beta": 94.47}, "sites": [["Ag", "1a", 0, 0, 0], ["Np", "1f", 0, 0.5, 0.5], ["Br", "2m", 0.2674, 0, 0.6677], ["Br", "2n", 0.2493, 0.5, 0.1698]], "relaxed_in": "r²SCAN+rVV10", "starting_structure": "a calculated one from the Alexandria database"}, "ground_state": {"method": "r²SCAN+rVV10", "program": "dft", "energy_above_hull_meV_per_atom": 74, "magnetic_order": "ferromagnetic", "kind_of_order_is_decided_in_this_method": false}, "notes_on_the_results": {"notes": ["Holes, whose edge lies at the zone-boundary point k = (0.5, 0, −0.5): 0.73 mₑ along b, 57 at 19° from a and 92 at 19° from the normal to the ab plane, with a harmonic mean of 2.15. Within the layers the mass runs from 0.73 mₑ along b to 84 along c, with a harmonic mean of 1.45, or 1.44 with the heavier counted as 50. Their density-of-states mass, that of one band with both spins which would hold as many carriers as all their valleys do, is 4.16 mₑ. At the edge's own wavevector, the next band of its spin lies 0.16 eV lower. Among the states within 0.1 eV of the edge, that vertical distance falls to about 0.03 eV. The other spin's edge lies about 0.90 eV lower.", "HSE06 puts the conduction bottom at Γ, so the electrons' masses may differ from these.", "The gap of these bands, 1.64 eV, is well under HSE06's, 2.97, so their edges may be other states than the real ones, or have other shapes.", "The remaining notes are on the crystal's structure and ground state.", "The magnetic order is undecided, since the lowest states are too close to rank with confidence.", "The gap depends on the order: in r²SCAN+rVV10 and on the same k-points, another state, with opposed spins and no net moment, has a gap that is 0.24 eV wider.", "The magnetic order is in doubt, since the runs that ranked the orders may have filled the orbitals differently."]}, "run_times": {"this_property": ["r²SCAN+rVV10 single point with band energies, 8 runs (6 atoms, 192 k-points, spin-polarised): from 41 s (bands at 320 k-points) to 2.3 min (bands at 84 k-points) on 16 vCPUs, summing to 11 min.", "BoltzTraP2, band interpolation and Boltzmann transport (6 atoms, 8 bands, 595 irreducible k-points): 7 s on 4 vCPUs (AMD EPYC).", "Together these used 3.0 vCPU-hours."]}}